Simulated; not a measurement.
{"material": "amorphous Sm₀.₉Zr₀.₁O₁.₅₅ on 4H-SiC", "family": "amorphous insulators on GaN and silicon carbide", "design": {"channel": "4H-SiC", "host": "Sm", "guest": "Zr", "share": 0.1, "nitrogen": 0}, "what": "one periodic stack of amorphous Sm₀.₉Zr₀.₁O₁.₅₅ and 4H-SiC(0001), with two interfaces", "formula": "Sm32Zr3C120H24O66Si120", "method": "Quenched from the melt with the learned potential PET-MAD, and partly relaxed in r²SCAN (our DFT code) with the channel's inner planes held. The barriers use this stack's line-up, HSE06 edges for the channel, and dielectric-dependent PBE0 edges for the vibrating glass. The channel is two mirrored halves, whose backs are capped with hydrogen and face each other across a gap.", "check_against_measurements": {"summary": "Barriers for holes were compared with 18 photoemission values from three groups, mostly of simple oxides on GaN. A change of insulator within one group's values was 0.63 eV off, against 1.03 eV for predicting no change, but among the metal oxides alone it was hardly better than predicting no change. Barriers for electrons failed the same check (1.6 eV off, no better than no change), and oxynitrides, the interface's own dipole and the other properties are unchecked.", "properties": {"barrier for holes": {"bar": "missed, with an error in a change of 0.63 eV, where 0.5 was allowed and predicting no change gives 1.03", "least_change_taken_as_resolved": "0.65 eV"}}, "failed": {"barrier for electrons": "an error in a change of 1.63 eV, against a bar of 0.50 and 1.60 for predicting no change"}}, "known_limit": "Against 12 measured cases on GaN and SiC, ten of this method's conduction edges were within about 0.8 eV, as often high as low. MgO's was about 3 eV too low, and that of an oxide of Al and Ti 1.5 eV too high. So a change in the barrier for electrons between insulators was no better than predicting none. Where our DFT code holds a lanthanide's 4f shell in the core, it uses pslibrary's PAW files with an added f projector. That projector was set by agreement with VASP, so a repeat in VASP isn't wholly independent.", "caveats": ["The learned potential treated Sm as Y. DFT has Sm with its 4f shell in the core, so the edges leave out any 4f levels.", "By our own rule, a cell is partly crystallised if its cations' strongest Bragg peak is over half a perfect crystal's. Glassy ones have 0.15 to 0.4 of it, and some lie between.", "The hybrid's gaps of these glasses can miss those of real films by about 2 eV either way. Silica's is 9.9 eV against a measured 8.9 (Afanas'ev and Stesmans, 2000), and MgO's barriers on GaN are 2.3 eV for holes and 0.1 for electrons, against a measured 1.2 and 2.8 (Supardan and colleagues, 2019)."], "caution": "Some of these results are doubtful; see the notes after them.", "quench_ps": 13.8, "partly_crystallised": false, "strongest_bragg_peak_of_the_cations": 0.445, "barriers_ev": {"electrons": -0.048, "holes": 2.184}, "r2scan_gap_at_one_k_point_ev": 1.6, "largest_force_left_ev_angstrom": 0.334, "structure_from_learned_potential": {"lattice_angstrom": [[9.228, 5.328, 0.0], [-9.228, 5.328, 0.0], [0.0, 0.0, 45.042]], "sites_fractional": [["Si", 0.0009, 0.5021, 0.6088], ["Si", 0.1654, 0.8334, 0.6082], ["Si", 0.0048, 0.0051, 0.6086], ["Si", 0.166, 0.334, 0.6081], ["Si", 0.3341, 0.6709, 0.6081], ["Si", 0.3334, 0.1687, 0.6088], ["Si", 0.4956, 0.5004, 0.6097], ["Si", 0.6669, 0.8342, 0.6078], ["Si", 0.5024, 0.0042, 0.6079], ["Si", 0.6665, 0.3396, 0.6088], ["Si", 0.8314, 0.6705, 0.6092], ["Si", 0.8318, 0.1678, 0.6078], ["C", 0.1666, 0.668, 0.5943], ["C", 0.3335, 0.0013, 0.5949], ["C", 0.1686, 0.1696, 0.5941], ["C", 0.3317, 0.5023, 0.5947], ["C", 0.5012, 0.8366, 0.5944], ["C", 0.4985, 0.3357, 0.595], ["C", 0.6641, 0.6663, 0.5948], ["C", 0.8348, 0.0015, 0.5947], ["C", 0.667, 0.1712, 0.5944], ["C", 0.8349, 0.5047, 0.5951], ["C", 0.9995, 0.8356, 0.5949], ["C", 0.9992, 0.3345, 0.5948], ["Si", 0.1665, 0.6667, 0.5525], ["Si", 0.3334, 0.0003, 0.5527], ["Si", 0.1671, 0.1672, 0.5524], ["Si", 0.3331, 0.5003, 0.5527], ["Si", 0.5001, 0.8338, 0.5524], ["Si", 0.4996, 0.3338, 0.5529], ["Si", 0.6661, 0.6662, 0.5528], ["Si", 0.8337, 0.0002, 0.5526], ["Si", 0.6666, 0.1676, 0.5525], ["Si", 0.8336, 0.501, 0.5529], ["Si", 0.9996, 0.8336, 0.5528], ["Si", 0.9998, 0.3336, 0.5526], ["C", 0.1667, 0.5, 0.5387], ["C", 0.3333, 0.8333, 0.5387], ["C", 0.1667, 1.0, 0.5387], ["C", 0.3333, 0.3333, 0.5387], ["C", 0.5, 0.6667, 0.5387], ["C", 0.5, 0.1667, 0.5387], ["C", 0.6667, 0.5, 0.5387], ["C", 0.8333, 0.8333, 0.5387], ["C", 0.6667, 1.0, 0.5387], ["C", 0.8333, 0.3333, 0.5387], ["C", 0.0, 0.6667, 0.5387], ["C", 0.0, 0.1667, 0.5387], ["Si", 0.1667, 0.5, 0.4966], ["Si", 0.3333, 0.8333, 0.4966], ["Si", 0.1667, 1.0, 0.4966], ["Si", 0.3333, 0.3333, 0.4966], ["Si", 0.5, 0.6667, 0.4966], ["Si", 0.5, 0.1667, 0.4966], ["Si", 0.6667, 0.5, 0.4966], ["Si", 0.8333, 0.8333, 0.4966], ["Si", 0.6667, 1.0, 0.4966], ["Si", 0.8333, 0.3333, 0.4966], ["Si", 0.0, 0.6667, 0.4966], ["Si", 0.0, 0.1667, 0.4966], ["C", 0.1667, 0.6667, 0.4826], ["C", 0.3333, 0.0, 0.4826], ["C", 0.1667, 0.1667, 0.4826], ["C", 0.3333, 0.5, 0.4826], ["C", 0.5, 0.8333, 0.4826], ["C", 0.5, 0.3333, 0.4826], ["C", 0.6667, 0.6667, 0.4826], ["C", 0.8333, 0.0, 0.4826], ["C", 0.6667, 0.1667, 0.4826], ["C", 0.8333, 0.5, 0.4826], ["C", 0.0, 0.8333, 0.4826], ["C", 0.0, 0.3333, 0.4826], ["Si", 0.1667, 0.6667, 0.4407], ["Si", 0.3333, 0.0, 0.4407], ["Si", 0.1667, 0.1667, 0.4407], ["Si", 0.3333, 0.5, 0.4407], ["Si", 0.5, 0.8333, 0.4407], ["Si", 0.5, 0.3333, 0.4407], ["Si", 0.6667, 0.6667, 0.4407], ["Si", 0.8333, 0.0, 0.4407], ["Si", 0.6667, 0.1667, 0.4407], ["Si", 0.8333, 0.5, 0.4407], ["Si", 0.0, 0.8333, 0.4407], ["Si", 0.0, 0.3333, 0.4407], ["C", 1.0, 0.5, 0.4269], ["C", 0.1667, 0.8333, 0.4269], ["C", 0.0, 0.0, 0.4269], ["C", 0.1667, 0.3333, 0.4269], ["C", 0.3333, 0.6667, 0.4269], ["C", 0.3333, 0.1667, 0.4269], ["C", 0.5, 0.5, 0.4269], ["C", 0.6667, 0.8333, 0.4269], ["C", 0.5, 1.0, 0.4269], ["C", 0.6667, 0.3333, 0.4269], ["C", 0.8333, 0.6667, 0.4269], ["C", 0.8333, 0.1667, 0.4269], ["Si", 1.0, 0.5, 0.3848], ["Si", 0.1667, 0.8333, 0.3848], ["Si", 0.0, 0.0, 0.3848], ["Si", 0.1667, 0.3333, 0.3848], ["Si", 0.3333, 0.6667, 0.3848], ["Si", 0.3333, 0.1667, 0.3848], ["Si", 0.5, 0.5, 0.3848], ["Si", 0.6667, 0.8333, 0.3848], ["Si", 0.5, 1.0, 0.3848], ["Si", 0.6667, 0.3333, 0.3848], ["Si", 0.8333, 0.6667, 0.3848], ["Si", 0.8333, 0.1667, 0.3848], ["C", 0.1667, 0.6667, 0.3708], ["C", 0.3333, 0.0, 0.3708], ["C", 0.1667, 0.1667, 0.3708], ["C", 0.3333, 0.5, 0.3708], ["C", 0.5, 0.8333, 0.3708], ["C", 0.5, 0.3333, 0.3708], ["C", 0.6667, 0.6667, 0.3708], ["C", 0.8333, 0.0, 0.3708], ["C", 0.6667, 0.1667, 0.3708], ["C", 0.8333, 0.5, 0.3708], ["C", 0.0, 0.8333, 0.3708], ["C", 0.0, 0.3333, 0.3708], ["H", 0.1667, 0.6667, 0.3471], ["H", 0.3333, 0.0, 0.3471], ["H", 0.1667, 0.1667, 0.3471], ["H", 0.3333, 0.5, 0.3471], ["H", 0.5, 0.8333, 0.3471], ["H", 0.5, 0.3333, 0.3471], ["H", 0.6667, 0.6667, 0.3471], ["H", 0.8333, 0.0, 0.3471], ["H", 0.6667, 0.1667, 0.3471], ["H", 0.8333, 0.5, 0.3471], ["H", 0.0, 0.8333, 0.3471], ["H", 0.0, 0.3333, 0.3471], ["Si", 0.007, 0.503, 0.9996], ["Si", 0.1646, 0.8357, 0.9995], ["Si", 0.0025, 0.0055, 0.999], ["Si", 0.1694, 0.3383, 0.9983], ["Si", 0.3379, 0.6714, 0.9989], ["Si", 0.3357, 0.1648, 0.9988], ["Si", 0.5022, 0.5017, 0.9988], ["Si", 0.6743, 0.8326, 0.0], ["Si", 0.4967, 0.9957, 0.9996], ["Si", 0.6668, 0.3329, 0.0046], ["Si", 0.8318, 0.6619, 0.9999], ["Si", 0.8335, 0.1701, 0.9992], ["C", 0.1698, 0.6705, 0.0137], ["C", 0.3332, 0.9994, 0.0142], ["C", 0.1705, 0.1702, 0.0128], ["C", 0.3355, 0.5027, 0.0132], ["C", 0.5055, 0.8345, 0.0137], ["C", 0.5, 0.3336, 0.014], ["C", 0.6681, 0.6644, 0.0144], ["C", 0.8361, 0.004, 0.0138], ["C", 0.6644, 0.1643, 0.0138], ["C", 0.8369, 0.4989, 0.0143], ["C", 0.9971, 0.834, 0.0133], ["C", 0.0019, 0.3349, 0.0138], ["Si", 0.1675, 0.6674, 0.0555], ["Si", 0.333, 0.9997, 0.0557], ["Si", 0.1672, 0.1673, 0.0551], ["Si", 0.3335, 0.5006, 0.0552], ["Si", 0.5007, 0.8332, 0.0555], ["Si", 0.4994, 0.3333, 0.0561], ["Si", 0.6667, 0.6664, 0.0558], ["Si", 0.8342, 0.0009, 0.0555], ["Si", 0.6661, 0.1657, 0.0562], ["Si", 0.8342, 0.5, 0.0564], ["Si", 0.9993, 0.8338, 0.0554], ["Si", 0.0009, 0.3336, 0.0555], ["C", 0.1667, 0.5, 0.0698], ["C", 0.3333, 0.8333, 0.0698], ["C", 0.1667, 1.0, 0.0698], ["C", 0.3333, 0.3333, 0.0698], ["C", 0.5, 0.6667, 0.0698], ["C", 0.5, 0.1667, 0.0698], ["C", 0.6667, 0.5, 0.0698], ["C", 0.8333, 0.8333, 0.0698], ["C", 0.6667, 1.0, 0.0698], ["C", 0.8333, 0.3333, 0.0698], ["C", 0.0, 0.6667, 0.0698], ["C", 0.0, 0.1667, 0.0698], ["Si", 0.1667, 0.5, 0.1118], ["Si", 0.3333, 0.8333, 0.1118], ["Si", 0.1667, 1.0, 0.1118], ["Si", 0.3333, 0.3333, 0.1118], ["Si", 0.5, 0.6667, 0.1118], ["Si", 0.5, 0.1667, 0.1118], ["Si", 0.6667, 0.5, 0.1118], ["Si", 0.8333, 0.8333, 0.1118], ["Si", 0.6667, 1.0, 0.1118], ["Si", 0.8333, 0.3333, 0.1118], ["Si", 0.0, 0.6667, 0.1118], ["Si", 0.0, 0.1667, 0.1118], ["C", 0.1667, 0.6667, 0.1258], ["C", 0.3333, 0.0, 0.1258], ["C", 0.1667, 0.1667, 0.1258], ["C", 0.3333, 0.5, 0.1258], ["C", 0.5, 0.8333, 0.1258], ["C", 0.5, 0.3333, 0.1258], ["C", 0.6667, 0.6667, 0.1258], ["C", 0.8333, 0.0, 0.1258], ["C", 0.6667, 0.1667, 0.1258], ["C", 0.8333, 0.5, 0.1258], ["C", 0.0, 0.8333, 0.1258], ["C", 0.0, 0.3333, 0.1258], ["Si", 0.1667, 0.6667, 0.1677], ["Si", 0.3333, 0.0, 0.1677], ["Si", 0.1667, 0.1667, 0.1677], ["Si", 0.3333, 0.5, 0.1677], ["Si", 0.5, 0.8333, 0.1677], ["Si", 0.5, 0.3333, 0.1677], ["Si", 0.6667, 0.6667, 0.1677], ["Si", 0.8333, 0.0, 0.1677], ["Si", 0.6667, 0.1667, 0.1677], ["Si", 0.8333, 0.5, 0.1677], ["Si", 0.0, 0.8333, 0.1677], ["Si", 0.0, 0.3333, 0.1677], ["C", 1.0, 0.5, 0.1816], ["C", 0.1667, 0.8333, 0.1816], ["C", 0.0, 0.0, 0.1816], ["C", 0.1667, 0.3333, 0.1816], ["C", 0.3333, 0.6667, 0.1816], ["C", 0.3333, 0.1667, 0.1816], ["C", 0.5, 0.5, 0.1816], ["C", 0.6667, 0.8333, 0.1816], ["C", 0.5, 1.0, 0.1816], ["C", 0.6667, 0.3333, 0.1816], ["C", 0.8333, 0.6667, 0.1816], ["C", 0.8333, 0.1667, 0.1816], ["Si", 1.0, 0.5, 0.2236], ["Si", 0.1667, 0.8333, 0.2236], ["Si", 0.0, 0.0, 0.2236], ["Si", 0.1667, 0.3333, 0.2236], ["Si", 0.3333, 0.6667, 0.2236], ["Si", 0.3333, 0.1667, 0.2236], ["Si", 0.5, 0.5, 0.2236], ["Si", 0.6667, 0.8333, 0.2236], ["Si", 0.5, 1.0, 0.2236], ["Si", 0.6667, 0.3333, 0.2236], ["Si", 0.8333, 0.6667, 0.2236], ["Si", 0.8333, 0.1667, 0.2236], ["C", 0.1667, 0.6667, 0.2376], ["C", 0.3333, 0.0, 0.2376], ["C", 0.1667, 0.1667, 0.2376], ["C", 0.3333, 0.5, 0.2376], ["C", 0.5, 0.8333, 0.2376], ["C", 0.5, 0.3333, 0.2376], ["C", 0.6667, 0.6667, 0.2376], ["C", 0.8333, 0.0, 0.2376], ["C", 0.6667, 0.1667, 0.2376], ["C", 0.8333, 0.5, 0.2376], ["C", 0.0, 0.8333, 0.2376], ["C", 0.0, 0.3333, 0.2376], ["H", 0.1667, 0.6667, 0.2614], ["H", 0.3333, 0.0, 0.2614], ["H", 0.1667, 0.1667, 0.2614], ["H", 0.3333, 0.5, 0.2614], ["H", 0.5, 0.8333, 0.2614], ["H", 0.5, 0.3333, 0.2614], ["H", 0.6667, 0.6667, 0.2614], ["H", 0.8333, 0.0, 0.2614], ["H", 0.6667, 0.1667, 0.2614], ["H", 0.8333, 0.5, 0.2614], ["H", 0.0, 0.8333, 0.2614], ["H", 0.0, 0.3333, 0.2614], ["Sm", 0.3008, 0.9495, 0.8079], ["O", 0.1613, 0.8507, 0.9638], ["Sm", 0.9814, 0.1823, 0.9322], ["O", 0.0353, 0.9489, 0.8888], ["O", 0.0115, 0.5071, 0.6454], ["O", 0.552, 0.5145, 0.7326], ["Sm", 0.8209, 0.4508, 0.9346], ["O", 0.8463, 0.7293, 0.8497], ["O", 0.2428, 0.3025, 0.7844], ["O", 0.6074, 0.92, 0.7612], ["O", 0.8686, 0.6337, 0.9043], ["O", 0.5096, 0.0125, 0.7006], ["O", 0.4925, 0.9808, 0.9065], ["O", 0.9462, 0.36, 0.8085], ["O", 0.822, 0.1616, 0.7055], ["Sm", 0.9864, 0.6581, 0.6759], ["Zr", 0.0519, 0.1425, 0.7978], ["O", 0.5479, 0.1011, 0.798], ["O", 0.8302, 0.9278, 0.8015], ["O", 0.3265, 0.1614, 0.6453], ["Sm", 0.5472, 0.0735, 0.7488], ["O", 0.5033, 0.4916, 0.9634], ["O", 0.7832, 0.5383, 0.7011], ["O", 0.6161, 0.3547, 0.9094], ["O", 0.6871, 0.8164, 0.701], ["Sm", 0.8258, 0.9294, 0.8624], ["O", 0.6026, 0.7681, 0.8486], ["Sm", 0.8854, 0.8246, 0.934], ["O", 0.4442, 0.4128, 0.8687], ["O", 0.1735, 0.3466, 0.7104], ["Sm", 0.6078, 0.9202, 0.813], ["O", 0.8271, 0.6761, 0.6459], ["Zr", 0.7354, 0.5304, 0.7451], ["O", 0.3685, 0.7808, 0.8146], ["O", 0.8278, 0.6406, 0.9641], ["O", 0.161, 0.8274, 0.6445], ["Sm", 0.152, 0.58, 0.8106], ["Sm", 0.2197, 0.1674, 0.8707], ["Sm", 0.5058, 0.8249, 0.677], ["O", 0.1104, 0.9897, 0.7887], ["O", 0.7325, 0.0864, 0.8503], ["Zr", 0.3229, 0.9648, 0.9329], ["O", 0.0178, 0.02, 0.645], ["O", 0.0013, 0.0174, 0.7082], ["O", 0.6674, 0.8334, 0.6444], ["O", 0.3417, 0.1229, 0.9058], ["O", 0.8263, 0.18, 0.9635], ["O", 0.9492, 0.3635, 0.908], ["Sm", 0.0557, 0.7683, 0.8741], ["O", 0.1541, 0.8258, 0.7049], ["O", 0.8233, 0.1605, 0.6444], ["Sm", 0.2367, 0.7135, 0.7342], ["O", 0.7334, 0.3574, 0.8524], ["O", 0.0487, 0.5319, 0.7079], ["Sm", 0.1849, 0.5005, 0.6747], ["O", 0.1831, 0.531, 0.763], ["Sm", 0.1382, 0.9715, 0.738], ["Sm", 0.6916, 0.2075, 0.6743], ["O", 0.0018, 0.0162, 0.9625], ["Sm", 0.1888, 0.5538, 0.9278], ["Sm", 0.3975, 0.5903, 0.8628], ["Sm", 0.3248, 0.4437, 0.7468], ["Sm", 0.5543, 0.8438, 0.931], ["Sm", 0.3967, 0.3382, 0.9286], ["O", 0.0882, 0.7428, 0.8216], ["Sm", 0.731, 0.3239, 0.8043], ["O", 0.3446, 0.6832, 0.9629], ["O", 0.9499, 0.1487, 0.7613], ["Sm", 0.5392, 0.1524, 0.8768], ["O", 0.6924, 0.8247, 0.9644], ["O", 0.3083, 0.1347, 0.7094], ["O", 0.3411, 0.0715, 0.8479], ["O", 0.3611, 0.654, 0.7066], ["O", 0.4087, 0.6365, 0.9081], ["O", 0.1648, 0.3313, 0.6446], ["O", 0.8777, 0.7545, 0.7509], ["Sm", 0.3227, 0.9939, 0.6746], ["O", 0.737, 0.3265, 0.75], ["Sm", 0.6838, 0.5159, 0.871], ["Sm", 0.8491, 0.0025, 0.6742], ["O", 0.7449, 0.529, 0.791], ["Sm", 0.1853, 0.1913, 0.6795], ["Sm", 0.9605, 0.331, 0.7372], ["Sm", 0.6446, 0.6058, 0.6793], ["O", 0.1661, 0.3462, 0.962], ["O", 0.0317, 0.1542, 0.8434], ["O", 0.3097, 0.9243, 0.7575], ["O", 0.4875, 0.5011, 0.6459], ["O", 0.3467, 0.1615, 0.9628], ["O", 0.6686, 0.3473, 0.6447], ["Sm", 0.7983, 0.9244, 0.7455], ["O", 0.1628, 0.505, 0.854], ["O", 0.5087, 0.0084, 0.6449], ["O", 0.1853, 0.289, 0.9056], ["O", 0.0137, 0.511, 0.9635], ["Sm", 0.9362, 0.3062, 0.8585], ["O", 0.338, 0.679, 0.6447], ["Sm", 0.901, 0.7618, 0.8028], ["O", 0.4856, 0.9838, 0.9635], ["O", 0.7881, 0.9424, 0.9102], ["O", 0.1986, 0.7665, 0.9096]]}, "structure_after_r2scan": {"lattice_angstrom": [[9.228, 5.328, 0.0], [-9.228, 5.328, 0.0], [0.0, 0.0, 45.042]], "sites_fractional": [["Si", 0.9954, 0.5011, 0.6091], ["Si", 0.1646, 0.8335, 0.608], ["Si", 0.0039, 0.0029, 0.6069], ["Si", 0.1621, 0.3327, 0.6071], ["Si", 0.3328, 0.6696, 0.6073], ["Si", 0.332, 0.1692, 0.6072], ["Si", 0.4905, 0.4966, 0.6085], ["Si", 0.6621, 0.83, 0.6067], ["Si", 0.4975, 0.9991, 0.6066], ["Si", 0.6605, 0.333, 0.609], ["Si", 0.8279, 0.6683, 0.6088], ["Si", 0.8291, 0.1685, 0.6086], ["C", 0.1635, 0.6662, 0.5947], ["C", 0.3306, 0.0006, 0.5941], ["C", 0.1666, 0.1693, 0.5932], ["C", 0.3283, 0.5004, 0.5939], ["C", 0.4987, 0.8338, 0.5931], ["C", 0.4973, 0.3345, 0.5941], ["C", 0.6611, 0.6633, 0.5942], ["C", 0.8322, 0.0009, 0.5951], ["C", 0.664, 0.1679, 0.5943], ["C", 0.8297, 0.5011, 0.5954], ["C", 0.9972, 0.8324, 0.5944], ["C", 0.9956, 0.3344, 0.5947], ["Si", 0.1658, 0.6662, 0.5527], ["Si", 0.3327, 0.0001, 0.5524], ["Si", 0.1671, 0.1673, 0.5519], ["Si", 0.3325, 0.5, 0.5524], ["Si", 0.4997, 0.8331, 0.5519], ["Si", 0.4998, 0.3337, 0.5525], ["Si", 0.6655, 0.6654, 0.5525], ["Si", 0.8332, 0.0003, 0.5527], ["Si", 0.6664, 0.1671, 0.5526], ["Si", 0.8327, 0.5002, 0.553], ["Si", 0.9994, 0.8327, 0.5525], ["Si", 0.999, 0.3337, 0.5527], ["C", 0.1667, 0.5, 0.5387], ["C", 0.3333, 0.8333, 0.5387], ["C", 0.1667, 1.0, 0.5387], ["C", 0.3333, 0.3333, 0.5387], ["C", 0.5, 0.6667, 0.5387], ["C", 0.5, 0.1667, 0.5387], ["C", 0.6667, 0.5, 0.5387], ["C", 0.8333, 0.8333, 0.5387], ["C", 0.6667, 1.0, 0.5387], ["C", 0.8333, 0.3333, 0.5387], ["C", 0.0, 0.6667, 0.5387], ["C", 0.0, 0.1667, 0.5387], ["Si", 0.1667, 0.5, 0.4966], ["Si", 0.3333, 0.8333, 0.4966], ["Si", 0.1667, 1.0, 0.4966], ["Si", 0.3333, 0.3333, 0.4966], ["Si", 0.5, 0.6667, 0.4966], ["Si", 0.5, 0.1667, 0.4966], ["Si", 0.6667, 0.5, 0.4966], ["Si", 0.8333, 0.8333, 0.4966], ["Si", 0.6667, 1.0, 0.4966], ["Si", 0.8333, 0.3333, 0.4966], ["Si", 0.0, 0.6667, 0.4966], ["Si", 0.0, 0.1667, 0.4966], ["C", 0.1667, 0.6667, 0.4826], ["C", 0.3333, 0.0, 0.4826], ["C", 0.1667, 0.1667, 0.4826], ["C", 0.3333, 0.5, 0.4826], ["C", 0.5, 0.8333, 0.4826], ["C", 0.5, 0.3333, 0.4826], ["C", 0.6667, 0.6667, 0.4826], ["C", 0.8333, 0.0, 0.4826], ["C", 0.6667, 0.1667, 0.4826], ["C", 0.8333, 0.5, 0.4826], ["C", 0.0, 0.8333, 0.4826], ["C", 0.0, 0.3333, 0.4826], ["Si", 0.1667, 0.6667, 0.4407], ["Si", 0.3333, 0.0, 0.4407], ["Si", 0.1667, 0.1667, 0.4407], ["Si", 0.3333, 0.5, 0.4407], ["Si", 0.5, 0.8333, 0.4407], ["Si", 0.5, 0.3333, 0.4407], ["Si", 0.6667, 0.6667, 0.4407], ["Si", 0.8333, 0.0, 0.4407], ["Si", 0.6667, 0.1667, 0.4407], ["Si", 0.8333, 0.5, 0.4407], ["Si", 0.0, 0.8333, 0.4407], ["Si", 0.0, 0.3333, 0.4407], ["C", 1.0, 0.5, 0.4269], ["C", 0.1667, 0.8333, 0.4269], ["C", 0.0, 0.0, 0.4269], ["C", 0.1667, 0.3333, 0.4269], ["C", 0.3333, 0.6667, 0.4269], ["C", 0.3333, 0.1667, 0.4269], ["C", 0.5, 0.5, 0.4269], ["C", 0.6667, 0.8333, 0.4269], ["C", 0.5, 1.0, 0.4269], ["C", 0.6667, 0.3333, 0.4269], ["C", 0.8333, 0.6667, 0.4269], ["C", 0.8333, 0.1667, 0.4269], ["Si", 1.0, 0.5, 0.3848], ["Si", 0.1667, 0.8333, 0.3848], ["Si", 0.0, 0.0, 0.3848], ["Si", 0.1667, 0.3333, 0.3848], ["Si", 0.3333, 0.6667, 0.3848], ["Si", 0.3333, 0.1667, 0.3848], ["Si", 0.5, 0.5, 0.3848], ["Si", 0.6667, 0.8333, 0.3848], ["Si", 0.5, 1.0, 0.3848], ["Si", 0.6667, 0.3333, 0.3848], ["Si", 0.8333, 0.6667, 0.3848], ["Si", 0.8333, 0.1667, 0.3848], ["C", 0.1667, 0.6667, 0.3708], ["C", 0.3333, 0.0, 0.3708], ["C", 0.1667, 0.1667, 0.3708], ["C", 0.3333, 0.5, 0.3708], ["C", 0.5, 0.8333, 0.3708], ["C", 0.5, 0.3333, 0.3708], ["C", 0.6667, 0.6667, 0.3708], ["C", 0.8333, 0.0, 0.3708], ["C", 0.6667, 0.1667, 0.3708], ["C", 0.8333, 0.5, 0.3708], ["C", 0.0, 0.8333, 0.3708], ["C", 0.0, 0.3333, 0.3708], ["H", 0.1667, 0.6667, 0.3471], ["H", 0.3333, 0.0, 0.3471], ["H", 0.1667, 0.1667, 0.3471], ["H", 0.3333, 0.5, 0.3471], ["H", 0.5, 0.8333, 0.3471], ["H", 0.5, 0.3333, 0.3471], ["H", 0.6667, 0.6667, 0.3471], ["H", 0.8333, 0.0, 0.3471], ["H", 0.6667, 0.1667, 0.3471], ["H", 0.8333, 0.5, 0.3471], ["H", 0.0, 0.8333, 0.3471], ["H", 0.0, 0.3333, 0.3471], ["Si", 0.0114, 0.5022, 0.0], ["Si", 0.1648, 0.8346, 0.9994], ["Si", 0.0034, 0.0037, 0.0006], ["Si", 0.1713, 0.3351, 0.9987], ["Si", 0.3398, 0.6688, 0.9994], ["Si", 0.337, 0.163, 0.9992], ["Si", 0.5036, 0.5017, 0.9994], ["Si", 0.676, 0.8329, 0.001], ["Si", 0.4975, 0.9929, 0.0009], ["Si", 0.6662, 0.3308, 0.0095], ["Si", 0.8299, 0.6586, 0.0006], ["Si", 0.8348, 0.1712, 1.0], ["C", 0.172, 0.6709, 0.0136], ["C", 0.3335, 0.9976, 0.0143], ["C", 0.1727, 0.1686, 0.0134], ["C", 0.336, 0.5004, 0.0135], ["C", 0.5061, 0.8324, 0.0143], ["C", 0.5, 0.3327, 0.0144], ["C", 0.6686, 0.6634, 0.015], ["C", 0.8374, 0.0051, 0.0143], ["C", 0.6645, 0.1628, 0.0145], ["C", 0.8381, 0.4962, 0.0145], ["C", 0.997, 0.8309, 0.0135], ["C", 0.0043, 0.3339, 0.014], ["Si", 0.1683, 0.6676, 0.0554], ["Si", 0.3324, 0.9988, 0.0558], ["Si", 0.1677, 0.1671, 0.0553], ["Si", 0.3336, 0.5004, 0.0553], ["Si", 0.5004, 0.8324, 0.0558], ["Si", 0.4988, 0.3331, 0.0568], ["Si", 0.6666, 0.6664, 0.0561], ["Si", 0.8345, 0.0013, 0.0558], ["Si", 0.666, 0.1651, 0.057], ["Si", 0.8348, 0.4998, 0.057], ["Si", 0.9991, 0.8331, 0.0555], ["Si", 0.0017, 0.3333, 0.0556], ["C", 0.1667, 0.5, 0.0698], ["C", 0.3333, 0.8333, 0.0698], ["C", 0.1667, 1.0, 0.0698], ["C", 0.3333, 0.3333, 0.0698], ["C", 0.5, 0.6667, 0.0698], ["C", 0.5, 0.1667, 0.0698], ["C", 0.6667, 0.5, 0.0698], ["C", 0.8333, 0.8333, 0.0698], ["C", 0.6667, 1.0, 0.0698], ["C", 0.8333, 0.3333, 0.0698], ["C", 0.0, 0.6667, 0.0698], ["C", 0.0, 0.1667, 0.0698], ["Si", 0.1667, 0.5, 0.1118], ["Si", 0.3333, 0.8333, 0.1118], ["Si", 0.1667, 1.0, 0.1118], ["Si", 0.3333, 0.3333, 0.1118], ["Si", 0.5, 0.6667, 0.1118], ["Si", 0.5, 0.1667, 0.1118], ["Si", 0.6667, 0.5, 0.1118], ["Si", 0.8333, 0.8333, 0.1118], ["Si", 0.6667, 1.0, 0.1118], ["Si", 0.8333, 0.3333, 0.1118], ["Si", 0.0, 0.6667, 0.1118], ["Si", 0.0, 0.1667, 0.1118], ["C", 0.1667, 0.6667, 0.1258], ["C", 0.3333, 0.0, 0.1258], ["C", 0.1667, 0.1667, 0.1258], ["C", 0.3333, 0.5, 0.1258], ["C", 0.5, 0.8333, 0.1258], ["C", 0.5, 0.3333, 0.1258], ["C", 0.6667, 0.6667, 0.1258], ["C", 0.8333, 0.0, 0.1258], ["C", 0.6667, 0.1667, 0.1258], ["C", 0.8333, 0.5, 0.1258], ["C", 0.0, 0.8333, 0.1258], ["C", 0.0, 0.3333, 0.1258], ["Si", 0.1667, 0.6667, 0.1677], ["Si", 0.3333, 0.0, 0.1677], ["Si", 0.1667, 0.1667, 0.1677], ["Si", 0.3333, 0.5, 0.1677], ["Si", 0.5, 0.8333, 0.1677], ["Si", 0.5, 0.3333, 0.1677], ["Si", 0.6667, 0.6667, 0.1677], ["Si", 0.8333, 0.0, 0.1677], ["Si", 0.6667, 0.1667, 0.1677], ["Si", 0.8333, 0.5, 0.1677], ["Si", 0.0, 0.8333, 0.1677], ["Si", 0.0, 0.3333, 0.1677], ["C", 1.0, 0.5, 0.1816], ["C", 0.1667, 0.8333, 0.1816], ["C", 0.0, 0.0, 0.1816], ["C", 0.1667, 0.3333, 0.1816], ["C", 0.3333, 0.6667, 0.1816], ["C", 0.3333, 0.1667, 0.1816], ["C", 0.5, 0.5, 0.1816], ["C", 0.6667, 0.8333, 0.1816], ["C", 0.5, 1.0, 0.1816], ["C", 0.6667, 0.3333, 0.1816], ["C", 0.8333, 0.6667, 0.1816], ["C", 0.8333, 0.1667, 0.1816], ["Si", 1.0, 0.5, 0.2236], ["Si", 0.1667, 0.8333, 0.2236], ["Si", 0.0, 0.0, 0.2236], ["Si", 0.1667, 0.3333, 0.2236], ["Si", 0.3333, 0.6667, 0.2236], ["Si", 0.3333, 0.1667, 0.2236], ["Si", 0.5, 0.5, 0.2236], ["Si", 0.6667, 0.8333, 0.2236], ["Si", 0.5, 1.0, 0.2236], ["Si", 0.6667, 0.3333, 0.2236], ["Si", 0.8333, 0.6667, 0.2236], ["Si", 0.8333, 0.1667, 0.2236], ["C", 0.1667, 0.6667, 0.2376], ["C", 0.3333, 0.0, 0.2376], ["C", 0.1667, 0.1667, 0.2376], ["C", 0.3333, 0.5, 0.2376], ["C", 0.5, 0.8333, 0.2376], ["C", 0.5, 0.3333, 0.2376], ["C", 0.6667, 0.6667, 0.2376], ["C", 0.8333, 0.0, 0.2376], ["C", 0.6667, 0.1667, 0.2376], ["C", 0.8333, 0.5, 0.2376], ["C", 0.0, 0.8333, 0.2376], ["C", 0.0, 0.3333, 0.2376], ["H", 0.1667, 0.6667, 0.2614], ["H", 0.3333, 0.0, 0.2614], ["H", 0.1667, 0.1667, 0.2614], ["H", 0.3333, 0.5, 0.2614], ["H", 0.5, 0.8333, 0.2614], ["H", 0.5, 0.3333, 0.2614], ["H", 0.6667, 0.6667, 0.2614], ["H", 0.8333, 0.0, 0.2614], ["H", 0.6667, 0.1667, 0.2614], ["H", 0.8333, 0.5, 0.2614], ["H", 0.0, 0.8333, 0.2614], ["H", 0.0, 0.3333, 0.2614], ["Sm", 0.309, 0.9156, 0.8072], ["O", 0.1586, 0.8513, 0.9632], ["Sm", 0.9717, 0.1589, 0.9334], ["O", 0.0544, 0.9277, 0.891], ["O", 0.9935, 0.5044, 0.6464], ["O", 0.5556, 0.4997, 0.7339], ["Sm", 0.8145, 0.4266, 0.9367], ["O", 0.8953, 0.7226, 0.8482], ["O", 0.2478, 0.3265, 0.7992], ["O", 0.6226, 0.9141, 0.7619], ["O", 0.8929, 0.6156, 0.9043], ["O", 0.5488, 0.0637, 0.6977], ["O", 0.5154, 0.9854, 0.9091], ["O", 0.954, 0.2918, 0.7991], ["O", 0.8294, 0.1253, 0.7115], ["Sm", 0.9917, 0.6833, 0.6777], ["Zr", 0.0578, 0.138, 0.8002], ["O", 0.5577, 0.0883, 0.8014], ["O", 0.8492, 0.9265, 0.7987], ["O", 0.3308, 0.1721, 0.6437], ["Sm", 0.5665, 0.0714, 0.7469], ["O", 0.509, 0.491, 0.9641], ["O", 0.7702, 0.5026, 0.6985], ["O", 0.6198, 0.349, 0.9075], ["O", 0.685, 0.8009, 0.7002], ["Sm", 0.8463, 0.9078, 0.8643], ["O", 0.6275, 0.7225, 0.8492], ["Sm", 0.9266, 0.8167, 0.9351], ["O", 0.4462, 0.3782, 0.8654], ["O", 0.1759, 0.347, 0.7083], ["Sm", 0.6254, 0.9016, 0.8136], ["O", 0.822, 0.6758, 0.6456], ["Zr", 0.7418, 0.5158, 0.7437], ["O", 0.3849, 0.7383, 0.8178], ["O", 0.8234, 0.6254, 0.9651], ["O", 0.1663, 0.8335, 0.6444], ["Sm", 0.1741, 0.5287, 0.8079], ["Sm", 0.2291, 0.1482, 0.8689], ["Sm", 0.511, 0.8387, 0.6768], ["O", 0.1364, 0.9926, 0.7948], ["O", 0.7301, 0.0604, 0.8531], ["Zr", 0.3396, 0.968, 0.9349], ["O", 0.0228, 0.0142, 0.6428], ["O", 0.0054, 0.9797, 0.7023], ["O", 0.6577, 0.8201, 0.6431], ["O", 0.354, 0.1178, 0.9064], ["O", 0.8241, 0.1888, 0.9645], ["O", 0.9433, 0.3444, 0.9104], ["Sm", 0.1012, 0.7561, 0.8738], ["O", 0.1823, 0.8391, 0.7052], ["O", 0.8252, 0.1698, 0.6454], ["Sm", 0.2257, 0.6982, 0.7377], ["O", 0.7633, 0.3519, 0.8517], ["O", 0.0292, 0.5164, 0.7099], ["Sm", 0.1826, 0.5056, 0.6738], ["O", 0.2019, 0.4986, 0.7595], ["Sm", 0.1496, 0.9805, 0.7402], ["Sm", 0.758, 0.2824, 0.6805], ["O", 0.0087, 0.0138, 0.9645], ["Sm", 0.1888, 0.5307, 0.9278], ["Sm", 0.4, 0.5615, 0.8606], ["Sm", 0.3189, 0.3726, 0.7478], ["Sm", 0.5542, 0.8183, 0.9309], ["Sm", 0.4008, 0.3427, 0.927], ["O", 0.0989, 0.691, 0.803], ["Sm", 0.7506, 0.3095, 0.8031], ["O", 0.3501, 0.6748, 0.9633], ["O", 0.045, 0.1386, 0.7549], ["Sm", 0.5471, 0.1357, 0.8751], ["O", 0.6998, 0.8293, 0.9659], ["O", 0.3188, 0.1745, 0.7163], ["O", 0.3115, 0.9874, 0.8533], ["O", 0.3558, 0.6697, 0.7056], ["O", 0.4197, 0.5937, 0.9083], ["O", 0.1542, 0.3275, 0.6435], ["O", 0.8908, 0.7362, 0.7471], ["Sm", 0.3449, 0.017, 0.6737], ["O", 0.7515, 0.3193, 0.7486], ["Sm", 0.7041, 0.5142, 0.8691], ["Sm", 0.8449, 0.9908, 0.6704], ["O", 0.7436, 0.5108, 0.7896], ["Sm", 0.1813, 0.1868, 0.6777], ["Sm", 0.9812, 0.3151, 0.7406], ["Sm", 0.6285, 0.5844, 0.6786], ["O", 0.1701, 0.3383, 0.9622], ["O", 0.0277, 0.1314, 0.8458], ["O", 0.3295, 0.9304, 0.7567], ["O", 0.471, 0.4888, 0.6444], ["O", 0.355, 0.1612, 0.9632], ["O", 0.6529, 0.33, 0.645], ["Sm", 0.8131, 0.9194, 0.7414], ["O", 0.1522, 0.5084, 0.8583], ["O", 0.4935, 0.9903, 0.6426], ["O", 0.1743, 0.2767, 0.9026], ["O", 0.0227, 0.5108, 0.9642], ["Sm", 0.9438, 0.287, 0.8632], ["O", 0.3412, 0.6799, 0.6437], ["Sm", 0.9178, 0.7476, 0.8], ["O", 0.4918, 0.9811, 0.9649], ["O", 0.8029, 0.9237, 0.9117], ["O", 0.2328, 0.765, 0.913]]}, "definitions": "The barrier for holes is the channel's valence edge less the insulator's, and that for electrons is the insulator's conduction edge less the channel's. By our own rule, the glass's valence edge passes over one filled level for every 20 anions, which in oxides usually puts it 0.2 to 0.7 eV under the highest, and with nitrogen can put it further. Its conduction edge passes over up to as many empty levels that are spread over fewer than ten atoms.", "notes_on_the_results": {"caveats": ["Half or more of this design's stacks partly crystallised, so its mean barriers aren't those of a wholly amorphous insulator."]}, "run_times": ["r²SCAN and HSE06 on the channel's crystal in our DFT code (8 atoms): 8 s on 16 vCPUs (Intel Xeon).", "melt, quench and vibrations of the glass with PET-MAD, 6 runs (97 atoms): 1,424 to 1,512 s each on 4 vCPUs (AMD EPYC).", "r²SCAN relaxation of the glass in our DFT code, 6 runs (97 atoms): 124 to 376 s each on 16 vCPUs (AMD EPYC, Intel Xeon).", "levels of the glass in our DFT code, once with HSE06 and twice with dielectric-dependent PBE0, 6 runs (97 atoms): 243 to 1,049 s each on 16 vCPUs (AMD EPYC, Intel Xeon).", "melt and quench of the insulator on the channel with PET-MAD, 10 runs (269 atoms): 1,135 to 3,112 s each on 16 vCPUs (AMD EPYC).", "r²SCAN relaxation of the stack in our DFT code, 10 runs (365 atoms): 235 to 446 s each on 16 vCPUs (AMD EPYC)."]}